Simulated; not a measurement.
{"formula": "La2Rh4AgSn3", "space_group": "P-4m2", "property": "electric field gradients and quadrupole couplings", "method": {"name": "r²SCAN", "program": "dft", "known_error": "In our tests on 74 crystals, 83 quadrupole couplings of various elements lay typically 10% from the measured ones, and within 25% four times in five, though small ones can be far off."}, "notes": ["The gradients are for atoms at rest. Vzz is the tensor's principal value of largest size. A coupling is the size of eQVzz/h, for the isotope's tabulated quadrupole moment Q (Stone, IAEA, INDC(NDS)-0833, 2021). A site's number counts its element's sites in the structure's order.", "Spin–orbit coupling is left out, which can move the gradients at and beside Sn. In our tests it moved some heavy elements' by next to nothing, and Bi's in Bi₂Se₃ by over half."], "values": {"sites": {"La": {"Vzz_1e21_V_per_m2": 4.71, "asymmetry": 0.73, "Vzz_axis": "along c", "isotope": "139La", "quadrupole_coupling_size_MHz": 23.4, "highest_NQR_line_MHz": 4.74}, "Rh1": {"Vzz_1e21_V_per_m2": 2.04, "asymmetry": 0.0}, "Rh2": {"Vzz_1e21_V_per_m2": 2.09, "asymmetry": 0.0}, "Rh3": {"Vzz_1e21_V_per_m2": -4.62, "asymmetry": 0.65}, "Ag": {"Vzz_1e21_V_per_m2": 1.5, "asymmetry": 0.0}, "Sn1": {"Vzz_1e21_V_per_m2": -10.4, "asymmetry": 0.0}, "Sn2": {"Vzz_1e21_V_per_m2": -7.13, "asymmetry": 0.12}}}, "structure": {"cell": {"a": 4.37, "c": 11.228}, "sites": [["La", "2g", 0, 0.5, 0.2569], ["Rh", "1a", 0, 0, 0], ["Rh", "1b", 0.5, 0.5, 0], ["Rh", "2g", 0, 0.5, 0.643], ["Ag", "1c", 0.5, 0.5, 0.5], ["Sn", "1d", 0, 0, 0.5], ["Sn", "2g", 0, 0.5, 0.8742]], "relaxed_in": "r²SCAN", "starting_structure": "a calculated one from the Alexandria database"}, "ground_state": {"method": "r²SCAN", "program": "dft", "energy_above_hull_meV_per_atom": 52, "magnetic_order": "none"}, "notes_on_the_results": {"notes": ["At Rh1, Rh2, Rh3, Ag, Sn1 and Sn2, a coarser mesh of k-points may change the gradient by up to a quarter, or by 0.04 × 10²¹ V/m² where it is small."]}, "run_times": {"this_property": ["r²SCAN single point with electric field gradients (10 atoms, 1,960 k-points): 33 s on 16 vCPUs (AMD EPYC).", "r²SCAN single point with electric field gradients (10 atoms, 864 k-points): 60 s on 4 vCPUs (AMD EPYC).", "Together these used 13 vCPU-minutes."]}}